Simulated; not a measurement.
{"series": "Responses to fields and strains: Hf0.5Zr0.5O2 with 2n Sc on cation sites and n anion vacancies, in a cell of 32 formula units, stress-free", "what_changes": "the number n", "about": "These values are gathered from the members' own records, and the series may have further members that aren't given here. A pair of members is compared in the methods that have both. The methods disagree on it if two put it in opposite orders, each by more than any stated margin, and it's otherwise too close to tell if one is within that margin. Signs are counted likewise. A percentage is null where the mean size is within the margin. Agreement between methods doesn't show that they're right.", "quantities": [{"quantity": "the polar phase's mean static permittivity", "methods_and_checks": ["DFT, for one domain at 0 K, from structures that the learned potential PET-MAD proposed. Each functional has its own relaxations. Against measurements, the static permittivity of stress-free cells in r²SCAN+rVV10 had errors of −31 to +145% (8 values) in HfO2 and its alloys and −11 to +27% (6 values) in ZrO2 and its alloys."], "members": [{"member": "n = 0 (Hf16Zr16O64)", "r²SCAN+rVV10": 22.9, "r²SCAN": 23.6, "PBEsol": 24.2, "LDA": 22.7, "HSE06": 22.7}, {"member": "n = 1 (Hf15Zr15Sc2O63)", "r²SCAN+rVV10": 22.7, "r²SCAN": 23.4, "PBEsol": 24.0, "LDA": 22.6, "HSE06": 22.4}, {"member": "n = 2 (Hf14Zr14Sc4O62)", "note": "In LDA the polar cell lies 30% of the way from the pure phase to the tetragonal phase, so its piezoelectric constants can be far from an undistorted one's.", "r²SCAN+rVV10": 28.8, "r²SCAN": 27.1, "PBEsol": 29.1, "LDA": 28.1, "HSE06": 25.4}, {"member": "n = 3 (Hf13Zr13Sc6O61)", "note": "In every method the polar cell lies 32 to 34% of the way from the pure phase to the tetragonal phase, so its piezoelectric constants can be far from an undistorted one's. Of two searches for the stress-free polar phase, before any neutral vacancy was added, the less distorted cell was kept, which lay 33% of the way to another phase or variant. The other, at 35%, was 9 meV per formula unit lower in r²SCAN+rVV10. The polar phase's ions don't respond linearly to fields of ±1 MV/cm in r²SCAN+rVV10, so its linear values may hold only for much smaller ones.", "r²SCAN+rVV10": 29.3, "r²SCAN": 30.5, "PBEsol": 30.8, "HSE06": 32.7}], "agreement": {"margin": 0.3, "all methods": {"on_each_member's_sign": {"agree": 4, "disagree": 0}, "on_each_pair's_order": {"agree": 5, "disagree": 0, "too_close_to_tell": 1}}, "r²SCAN against r²SCAN+rVV10": {"on_each_member's_sign": {"agree": 4, "disagree": 0}, "on_each_pair's_order": {"agree": 5, "disagree": 0, "too_close_to_tell": 1}, "mean_difference": 0.225, "mean_absolute_difference_as_percent_of_the_mean_size": 4.1, "mean_absolute_difference_in_changes_between_members_as_percent_of_their_mean_size": 33.9}, "PBEsol against r²SCAN+rVV10": {"on_each_member's_sign": {"agree": 4, "disagree": 0}, "on_each_pair's_order": {"agree": 5, "disagree": 0, "too_close_to_tell": 1}, "mean_difference": 1.1, "mean_absolute_difference_as_percent_of_the_mean_size": 4.2, "mean_absolute_difference_in_changes_between_members_as_percent_of_their_mean_size": 14.0}, "HSE06 against r²SCAN+rVV10": {"on_each_member's_sign": {"agree": 4, "disagree": 0}, "on_each_pair's_order": {"agree": 5, "disagree": 0, "too_close_to_tell": 1}, "mean_difference": -0.125, "mean_absolute_difference_as_percent_of_the_mean_size": 7.0, "mean_absolute_difference_in_changes_between_members_as_percent_of_their_mean_size": 79.8}, "LDA against r²SCAN+rVV10": {"on_each_member's_sign": {"agree": 3, "disagree": 0}, "on_each_pair's_order": {"agree": 2, "disagree": 0, "too_close_to_tell": 1}, "mean_difference": -0.333, "mean_absolute_difference_as_percent_of_the_mean_size": 1.3, "mean_absolute_difference_in_changes_between_members_as_percent_of_their_mean_size": 9.8}}}, {"quantity": "the polar phase's e33, in C/m²", "methods_and_checks": ["DFT, for one domain at 0 K, from structures that the learned potential PET-MAD proposed. Each functional has its own relaxations. Signs are for an axis along the polarisation, as counted from the fluorite structure. This quantity wasn't checked against measurements in HfO2 or ZrO2."], "members": [{"member": "n = 0 (Hf16Zr16O64)", "r²SCAN+rVV10": -1.52, "r²SCAN": -1.37, "PBEsol": -1.44, "LDA": -1.61, "HSE06": -1.35}, {"member": "n = 1 (Hf15Zr15Sc2O63)", "r²SCAN+rVV10": -1.32, "r²SCAN": -1.17, "PBEsol": -1.26, "LDA": -1.43, "HSE06": -1.15}, {"member": "n = 2 (Hf14Zr14Sc4O62)", "note": "In LDA the polar cell lies 30% of the way from the pure phase to the tetragonal phase, so its piezoelectric constants can be far from an undistorted one's.", "r²SCAN": -0.42, "PBEsol": -0.34, "LDA": -0.12, "HSE06": -0.46}, {"member": "n = 3 (Hf13Zr13Sc6O61)", "note": "In every method the polar cell lies 32 to 34% of the way from the pure phase to the tetragonal phase, so its piezoelectric constants can be far from an undistorted one's. Of two searches for the stress-free polar phase, before any neutral vacancy was added, the less distorted cell was kept, which lay 33% of the way to another phase or variant. The other, at 35%, was 9 meV per formula unit lower in r²SCAN+rVV10. The polar phase's ions don't respond linearly to fields of ±1 MV/cm in r²SCAN+rVV10, so its linear values may hold only for much smaller ones.", "r²SCAN": 0.43, "PBEsol": 0.02, "HSE06": 0.91}]}, {"quantity": "the polar phase's d33 with its plane clamped, in pm/V", "methods_and_checks": ["DFT, for one domain at 0 K, from structures that the learned potential PET-MAD proposed. Each functional has its own relaxations. Signs are for an axis along the polarisation, as counted from the fluorite structure. This quantity wasn't checked against measurements in HfO2 or ZrO2."], "members": [{"member": "n = 0 (Hf16Zr16O64)", "r²SCAN+rVV10": -3.88, "r²SCAN": -3.48, "PBEsol": -3.82, "LDA": -4.16, "HSE06": -3.32}, {"member": "n = 1 (Hf15Zr15Sc2O63)", "r²SCAN+rVV10": -3.36, "r²SCAN": -2.98, "PBEsol": -3.34, "LDA": -3.65, "HSE06": -2.86}, {"member": "n = 2 (Hf14Zr14Sc4O62)", "note": "In LDA the polar cell lies 30% of the way from the pure phase to the tetragonal phase, so its piezoelectric constants can be far from an undistorted one's.", "r²SCAN": -0.98, "PBEsol": -0.71, "LDA": -0.26, "HSE06": -1.09}, {"member": "n = 3 (Hf13Zr13Sc6O61)", "note": "In every method the polar cell lies 32 to 34% of the way from the pure phase to the tetragonal phase, so its piezoelectric constants can be far from an undistorted one's. Of two searches for the stress-free polar phase, before any neutral vacancy was added, the less distorted cell was kept, which lay 33% of the way to another phase or variant. The other, at 35%, was 9 meV per formula unit lower in r²SCAN+rVV10. The polar phase's softest strain has a modulus of 55 GPa in r²SCAN+rVV10, 41 GPa in r²SCAN, 52 GPa in PBEsol and 27 GPa in HSE06, so the constants d that involve it are uncertain. The polar phase's ions don't respond linearly to fields of ±1 MV/cm in r²SCAN+rVV10, so its linear values may hold only for much smaller ones.", "r²SCAN": 1.92, "PBEsol": 0.14, "HSE06": 4.9}]}, {"quantity": "the tetragonal phase's mean static permittivity", "methods_and_checks": ["DFT, for one domain at 0 K, from structures that the learned potential PET-MAD proposed. Each functional has its own relaxations. Against measurements, the static permittivity of stress-free cells in r²SCAN+rVV10 had errors of −31 to +145% (8 values) in HfO2 and its alloys and −11 to +27% (6 values) in ZrO2 and its alloys."], "members": [{"member": "n = 0 (Hf16Zr16O64)", "r²SCAN+rVV10": 60.2, "r²SCAN": 77.3, "PBEsol": 63.4, "LDA": 46.2, "HSE06": 62.9}, {"member": "n = 1 (Hf15Zr15Sc2O63)", "r²SCAN+rVV10": 57.0, "r²SCAN": 81.7, "PBEsol": 62.0, "LDA": 43.6, "HSE06": 62.4}, {"member": "n = 2 (Hf14Zr14Sc4O62)", "note": "In r²SCAN the tetragonal cell has distorted with the cell's own period, and only 67% of the Hf and Zr that could have eight bonds keep them. That can halve its permittivity. The other methods are in a less distorted form.", "r²SCAN+rVV10": 41.0, "r²SCAN": 32.6, "PBEsol": 44.0, "LDA": 35.8, "HSE06": 47.8}, {"member": "n = 3 (Hf13Zr13Sc6O61)", "note": "In r²SCAN+rVV10 it's nearer to the cubic phase than to the tetragonal one. In r²SCAN+rVV10, r²SCAN, PBEsol and HSE06 the tetragonal cell has distorted with the cell's own period, and only 55 to 74% of the Hf and Zr that could have eight bonds keep them. That can halve its permittivity.", "r²SCAN+rVV10": 29.9, "r²SCAN": 32.4, "PBEsol": 33.3, "LDA": 30.8, "HSE06": 32.5}], "agreement": {"margin": 0.5, "all methods": {"on_each_member's_sign": {"agree": 4, "disagree": 0}, "on_each_pair's_order": {"agree": 4, "disagree": 1, "too_close_to_tell": 1}}, "r²SCAN against r²SCAN+rVV10": {"on_each_member's_sign": {"agree": 4, "disagree": 0}, "on_each_pair's_order": {"agree": 4, "disagree": 1, "too_close_to_tell": 1}, "mean_difference": 8.97, "mean_absolute_difference_as_percent_of_the_mean_size": 28.0, "mean_absolute_difference_in_changes_between_members_as_percent_of_their_mean_size": 106.5}, "PBEsol against r²SCAN+rVV10": {"on_each_member's_sign": {"agree": 4, "disagree": 0}, "on_each_pair's_order": {"agree": 6, "disagree": 0}, "mean_difference": 3.65, "mean_absolute_difference_as_percent_of_the_mean_size": 7.8, "mean_absolute_difference_in_changes_between_members_as_percent_of_their_mean_size": 5.8}, "LDA against r²SCAN+rVV10": {"on_each_member's_sign": {"agree": 4, "disagree": 0}, "on_each_pair's_order": {"agree": 6, "disagree": 0}, "mean_difference": -7.92, "mean_absolute_difference_as_percent_of_the_mean_size": 17.8, "mean_absolute_difference_in_changes_between_members_as_percent_of_their_mean_size": 49.5}, "HSE06 against r²SCAN+rVV10": {"on_each_member's_sign": {"agree": 4, "disagree": 0}, "on_each_pair's_order": {"agree": 5, "disagree": 0, "too_close_to_tell": 1}, "mean_difference": 4.37, "mean_absolute_difference_as_percent_of_the_mean_size": 9.3, "mean_absolute_difference_in_changes_between_members_as_percent_of_their_mean_size": 14.3}}}, {"quantity": "the monoclinic phase's mean static permittivity", "methods_and_checks": ["DFT, for one domain at 0 K, from structures that the learned potential PET-MAD proposed. Each functional has its own relaxations. Against measurements, the static permittivity of stress-free cells in r²SCAN+rVV10 had errors of −31 to +145% (8 values) in HfO2 and its alloys and −11 to +27% (6 values) in ZrO2 and its alloys."], "members": [{"member": "n = 0 (Hf16Zr16O64)", "r²SCAN+rVV10": 18.5, "r²SCAN": 18.8, "PBEsol": 19.4, "LDA": 18.5, "HSE06": 18.1}, {"member": "n = 1 (Hf15Zr15Sc2O63)", "r²SCAN+rVV10": 18.2, "r²SCAN": 18.6, "PBEsol": 19.1, "LDA": 18.1, "HSE06": 17.9}, {"member": "n = 2 (Hf14Zr14Sc4O62)", "r²SCAN+rVV10": 17.8, "r²SCAN": 18.2, "PBEsol": 18.8, "LDA": 17.8, "HSE06": 17.6}, {"member": "n = 3 (Hf13Zr13Sc6O61)", "r²SCAN+rVV10": 17.6, "r²SCAN": 18.0, "PBEsol": 18.5, "LDA": 17.6, "HSE06": 17.3}], "agreement": {"margin": 0.2, "all methods": {"on_each_member's_sign": {"agree": 4, "disagree": 0}, "on_each_pair's_order": {"agree": 4, "disagree": 0, "too_close_to_tell": 2}}, "r²SCAN against r²SCAN+rVV10": {"on_each_member's_sign": {"agree": 4, "disagree": 0}, "on_each_pair's_order": {"agree": 4, "disagree": 0, "too_close_to_tell": 2}, "mean_difference": 0.375, "mean_absolute_difference_as_percent_of_the_mean_size": 2.1, "mean_absolute_difference_in_changes_between_members_as_percent_of_their_mean_size": 9.7}, "PBEsol against r²SCAN+rVV10": {"on_each_member's_sign": {"agree": 4, "disagree": 0}, "on_each_pair's_order": {"agree": 5, "disagree": 0, "too_close_to_tell": 1}, "mean_difference": 0.925, "mean_absolute_difference_as_percent_of_the_mean_size": 5.1, "mean_absolute_difference_in_changes_between_members_as_percent_of_their_mean_size": 9.7}, "LDA against r²SCAN+rVV10": {"on_each_member's_sign": {"agree": 4, "disagree": 0}, "on_each_pair's_order": {"agree": 5, "disagree": 0, "too_close_to_tell": 1}, "mean_difference": -0.025, "mean_absolute_difference_in_changes_between_members_as_percent_of_their_mean_size": 9.7}, "HSE06 against r²SCAN+rVV10": {"on_each_member's_sign": {"agree": 4, "disagree": 0}, "on_each_pair's_order": {"agree": 4, "disagree": 0, "too_close_to_tell": 2}, "mean_difference": -0.3, "mean_absolute_difference_as_percent_of_the_mean_size": 1.7, "mean_absolute_difference_in_changes_between_members_as_percent_of_their_mean_size": 19.4}}}]}